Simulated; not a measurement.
{"formula": "Ni15ZnGe4", "space_group": "P4/mmm", "property": "magnetic ground state among collinear orders", "method": {"name": "r²SCAN", "program": "dft", "known_error": "On metals of V to Ni other than oxides and halides in our tests, it told rightly whether a magnet has a net moment or is an antiferromagnet in 82 of 96, made strong magnets' net moments 14% too large on average, and gave moments to 13 of 22 that have no magnetic order. Its competing phases and elements may have used any of our builds. Put on one zero, their energies agreed within 0.13 meV per atom in nine of ten, but about one magnetic run in fifty ended in another state."}, "notes": ["The moments are spins alone, and a site's is that within a sphere whose radius is about 0.4 of its atom's shortest bond.", "A label such as Ni1 counts that element's sites, in the structure's order.", "Moments that are too large can reverse the polarisation's sign, as they do in iron.", "In our tests r²SCAN made most magnetic metals' net moments too large, a few by over half. A weak moment can be several times too large, and even a large one may not be real."], "caution": "Some of these results are doubtful; see the notes after them.", "structure": {"cell": {"a": 3.533, "c": 17.677}, "sites": [["Ni", "1a", 0, 0, 0], ["Ni", "2e", 0, 0.5, 0.5], ["Ni", "2g", 0, 0, 0.2013], ["Ni", "2g", 0, 0, 0.4003], ["Ni", "4i", 0, 0.5, 0.1005], ["Ni", "4i", 0, 0.5, 0.3001], ["Zn", "1c", 0.5, 0.5, 0], ["Ge", "2h", 0.5, 0.5, 0.1982], ["Ge", "2h", 0.5, 0.5, 0.3998]], "relaxed_in": "r²SCAN", "starting_structure": "a calculated one from the Alexandria database"}, "values": {"magnetic_order": "ferromagnetic", "kind_of_order_is_decided_in_this_method": false, "net_moment_μB_per_formula_unit": 2.67, "magnetisation_T": 0.14, "site_moments_μB": {"Ni1": 0.53, "Ni2": 0.05, "Ni3": 0.2, "Ni4": 0.08, "Ni5": 0.36, "Ni6": 0.14}, "spin_polarisation_at_fermi_level_percent": -66, "list_of_orders": [{"order": "parallel spins", "energy_meV_per_magnetic_atom": 0}, {"order": "the ground state's order", "energy_meV_per_magnetic_atom": 0.6}, {"order": "spins opposed in none of the Ni1–Ni1 pairs at 3.53 Å and all of the Ni1–Ni3 pairs at 3.56 Å (0.2 μB on only 7/11 of the Ni)", "energy_meV_per_magnetic_atom": 28}]}, "ground_state": {"method": "r²SCAN", "program": "dft", "energy_above_hull_meV_per_atom": 5}, "notes_on_the_results": {"notes": ["By their coarse meshes of k-points, the list's energies can be several meV off.", "The polarisation is averaged over about 0.1 eV, and is negative since it favours the minority spin.", "The magnetic order is undecided, since the lowest states are too close to rank with confidence. One of them has opposed spins and no net moment, and the values are for another.", "This is the lowest state found from 43 collinear starts. The list's distances and energies, per magnetic atom, are from rougher runs with fewer k-points, on the structure relaxed from parallel spins. With the full k-points, and relaxed only where that promised a gain, the best other state lies 1.0 meV per magnetic atom higher. The list leaves out further states, from +34 up. The atoms that count as magnetic here are 1/3 of the Ni."]}}